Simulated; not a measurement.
{"formula": "Cs2MnI4", "space_group": "P2_1/m", "property": "refractive index and optical absorption", "method": {"name": "r²SCAN+U+rVV10 by independent particles, moved to HSE06's gap, without excitons, local fields, phonons or spin–orbit coupling", "program": "dft", "known_error": "We have no test on magnets, and in our tests on 54 other crystals with direct gaps over 1.2 eV, it missed the refractive index measured below the gap by 3% on average."}, "notes": ["In a magnet one shift for all transitions is crude, and those within an ion's own shell, which colour many such crystals, are missing. If p, d or f levels of I form a band edge, spin–orbit coupling mixes them, which can brighten a weak or forbidden transition, though not one that parity forbids, and can shrink the spread between polarisations.", "Spin–orbit coupling, which is left out, narrows the band gap by an estimated 0.18 eV, and may move the onsets by as much.", "The onsets share the error of HSE06's gap. We have no test on such salts of divalent manganese, and in our tests on ten ionic halides without moments, to which it gave 4 to 6 eV, HSE06 was 1.1 to 2.6 eV narrower than the measured band gap.", "The remaining notes are on the crystal's structure and ground state.", "In our tests on five chlorides and bromides, the gap in r²SCAN with a U was up to 1.5 eV too narrow.", "With spin–orbit coupling a gap in r²SCAN+U+rVV10 is usually too narrow, so it needn't be nearer the real one than the gap without.", "r²SCAN+U+rVV10 can choose the wrong magnetic order, or give one to a crystal that really has none."], "caution": "The crystal's structure or ground state is in some doubt; see the notes after the results.", "structure": {"cell": {"a": 7.73, "b": 8.198, "c": 10.942, "beta": 110.39}, "sites": [["Cs", "2e", 0.1847, 0.25, 0.4049], ["Cs", "2e", 0.3069, 0.25, 0.9675], ["Mn", "2e", 0.6853, 0.25, 0.778], ["I", "2e", 0.854, 0.25, 0.0436], ["I", "2e", 0.9167, 0.25, 0.6425], ["I", "4f", 0.4568, 0.5096, 0.7128]], "relaxed_in": "r²SCAN+U+rVV10 (U = 1.7 eV on Mn)", "starting_structure": "a calculated one, made by putting other elements into a structure from the Materials Project or the Crystallography Open Database and relaxing it with the learned potential PET-OMat"}, "values": {"refractive_index_at_long_wavelengths": 1.84, "electronic_permittivity": 3.37, "refractive_index_at_589_nm": 1.88, "birefringence_at_long_wavelengths": 0.011, "birefringence_at_589_nm": 0.01, "abbe_number": 24, "onset_of_direct_absorption_at_1_per_μm_eV": 4.49, "onset_above_band_gap_eV": 0.08, "onset_of_direct_absorption_at_10_per_μm_eV": 4.97, "direct_absorption_at_589_nm_per_μm": 0, "efficiency_of_an_ideal_solar_cell_0.5_μm_thick_by_direct_absorption_percent": 0.0}, "ground_state": {"method": "r²SCAN+U+rVV10", "program": "dft", "energy_above_hull_meV_per_atom": 5, "magnetic_order": "antiferromagnetic"}, "notes_on_the_results": {"notes": ["Every transition is moved up by 0.61 eV, which makes the least direct gap 4.41 eV, as in HSE06. That is also its band gap.", "The transition across r²SCAN+U+rVV10's least direct gap is weak: its Kane energy 2|p|²/m is 0.20 eV, as a mean over polarisations. The first transition at that point whose mean Kane energy is 1 eV or more lies 0.23 eV higher.", "Some polarisation reaches 1 per μm at 4.42 eV, and at 4.63 eV all of them do, a spread of 0.22 eV. The first polarisation lies at 8° from b and the last at 6° from c, 87° apart.", "Up to 11 eV, the mean ε₂, smoothed by 0.1 eV, has peaks of 2.5 at 5.3 eV and 6.3 at 7.3 eV.", "The remaining notes are on the crystal's structure and ground state.", "The ground state's band edges weren't searched for again with spin–orbit coupling, so its gap with that may be too wide."]}, "run_times": {"this_property": ["HSE06 single point with band energies (28 atoms, 5 k-points, bands at 7 k-points, spin-polarised): 85 s on 32 vCPUs (Intel Xeon).", "r²SCAN+U+rVV10 single point with independent-particle optics (28 atoms, 36 k-points, 433 bands, k·p interpolation between the k-points, spin-polarised): 3.2 min on 16 vCPUs (AMD EPYC).", "r²SCAN+U+rVV10 single point with independent-particle optics (28 atoms, 36 k-points, 1 k-point for the optics, 113 empty bands, spin-polarised): 2.1 min on 16 vCPUs (AMD EPYC).", "Together these used 2.2 vCPU-hours."]}}